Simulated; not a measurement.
{"formula": "SrHf2Pt2", "space_group": "I4/mmm", "property": "electric field gradients and quadrupole couplings", "method": {"name": "r²SCAN", "program": "dft", "known_error": "These runs use's own PAW data, which differ from the ground state's."}, "notes": ["The gradients are for atoms at rest. Vzz is the tensor's principal value of largest size. A coupling is the size of eQVzz/h, for the isotope's tabulated quadrupole moment Q (Stone, IAEA, INDC(NDS)-0833, 2021).", "Spin–orbit coupling is left out, which can move the gradients at and beside Hf and Pt. In our tests it moved some heavy elements' by next to nothing, and Bi's in Bi₂Se₃ by over half.", "We haven't compared a gradient at Pt with measurement, so the known error doesn't cover it."], "caution": "Some of these results are doubtful; see the notes after them.", "values": {"sites": {"Sr": {"Vzz_1e21_V_per_m2": 4.16, "asymmetry": 0.0, "isotope": "87Sr", "quadrupole_coupling_size_MHz": 30.7, "highest_NQR_line_MHz": 5.12}, "Hf": {"Vzz_1e21_V_per_m2": 23.4, "asymmetry": 0.0, "isotope": "177Hf", "quadrupole_coupling_size_MHz": 1908, "highest_NQR_line_MHz": 409}, "Pt": {"Vzz_1e21_V_per_m2": -20.0, "asymmetry": 0.0, "Vzz_axis": "along c (towards a neighbouring Pt)"}}}, "structure": {"cell": {"a": 4.627, "c": 10.923}, "sites": [["Sr", "2a", 0, 0, 0], ["Hf", "4d", 0, 0.5, 0.25], ["Pt", "4e", 0, 0, 0.3752]], "relaxed_in": "r²SCAN", "starting_structure": "a calculated one from the Alexandria database"}, "ground_state": {"method": "r²SCAN", "program": "dft", "energy_above_hull_meV_per_atom": 67, "magnetic_order": "none"}, "notes_on_the_results": {"notes": ["By Löwdin's projections in the DFT code, Pt's d orbitals hold 8.83 electrons, and dxy + dx²−y² − (dxz + dyz)/2 − dz² is −0.01, with z along the axis of Vzz. These counts move charge from anions to cations, so they compare only between sites with like neighbours, and to about 0.03 electron. A positive imbalance makes Vzz more positive, but uneven p orbitals, which aren't counted, often outweigh it.", "The gradient at Pt is what is left of large parts that cancel.", "At Sr and Hf, a coarser mesh of k-points may change the gradient by up to a quarter, or by 0.04 × 10²¹ V/m² where it is small."]}, "run_times": {"this_property": ["r²SCAN single point with electric field gradients (5 atoms, 3,888 k-points): 1.8 min on 4 vCPUs (Intel Xeon).", "r²SCAN single point with electric field gradients on a coarser k-mesh as a check (5 atoms, 1,600 k-points): 28 s on 4 vCPUs (Intel Xeon).", "r²SCAN single point (5 atoms, 864 k-points): 12 s on 4 vCPUs (AMD EPYC).", "Together these used 9.7 vCPU-minutes."]}}